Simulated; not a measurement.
{"formula": "Sr2Au15Sn2", "space_group": "R-3m", "property": "Bader charges", "method": {"name": "r²SCAN, with Bader's analysis of the density", "program": "our DFT code", "known_error": "In our tests on over 100 crystals, our DFT code's and VASP's mean charges of an element differed by 0.01 e in the median, and by about 0.3 e at most, in perchlorates, where our DFT code's match a calculation with all the electrons."}, "notes": ["A Bader charge is not an oxidation state: in a salt it's usually smaller, and in an alloy it also counts how the atoms share the space.", "Our own script averages the atoms' charges, and gives any maximum of the density on a bond between two like atoms of a non-metal or metalloid to those atoms.", "Electrons between the atoms, as in an electride, count as an atom's unless the density has a maximum there.", "The values leave out spin–orbit coupling."], "values": {"mean_charges_e": {"Sr": 1.51, "Au": -0.26, "Sn": 0.44}, "mean_basin_volumes_Å3": {"Sr": 18.5, "Au": 20.7, "Sn": 22.2}}, "structure": {"cell": {"a": 9.869, "c": 13.916}, "sites": [["Sr", "6c", 0, 0, 0.3499], ["Au", "9d", 0.5, 0, 0.5], ["Au", "18f", 0.3299, 0, 0], ["Au", "18h", 0.1637, 0.8363, 0.4976], ["Sn", "6c", 0, 0, 0.1011]], "relaxed_in": "r²SCAN", "starting_structure": "a calculated one from the Alexandria database"}, "ground_state": {"method": "r²SCAN", "program": "our DFT code", "energy_above_hull_meV_per_atom": 25, "magnetic_order": "none"}, "run_times": {"this_property": ["Our DFT code, r²SCAN single point with Bader charges (19 atoms, 256 k-points): 16 s on 16 vCPUs (AMD EPYC)."]}}